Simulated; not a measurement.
{"series": "Ions by the loss of Me-amd from M(OH)(Me-amd), in the gas", "what_changes": "the central atom, M", "about": "These values are gathered from the members' own records, and the series may have further members that aren't given here. A pair of members is compared in the methods that have both. The methods disagree on it if two put it in opposite orders, each by more than any stated margin, and it's otherwise too close to tell if one is within that margin. Signs are counted likewise. A percentage is null where the mean size is within the margin. Agreement between methods doesn't show that they're right.", "quantities": [{"quantity": "the threshold at 0 K of dissociative attachment, with the electron on what is lost, in eV", "methods_and_checks": ["A threshold is the least energy that an electron has to bring for the parts at rest, with no barrier or resonance calculated, and a negative one means that the step gives out energy. Single points in PySCF, in a triple-zeta basis with diffuse functions (quadruple zeta for CCSD(T)), on ωB97X-D3(BJ) structures, with a shared spin–orbit shift and, unless the value is vertical, zero-point energy. A member may never have been made. Each ion has the lowest form that any start reached. Other isomers weren't searched for, and may lie lower. Thresholds of attachment aren't checked against measurements."], "members": [{"member": "e⁻ + Mg(OH)(Me-amd) → Mg(OH) + Me-amd⁻", "ωB97M-V": 2.68, "PBE0-D3(BJ)": 2.56, "r²SCAN-D4": 2.51, "B2GP-PLYP-D3(BJ)": 2.65, "CCSD(T)": 2.67}, {"member": "e⁻ + Mn(OH)(Me-amd) → Mn(OH) + Me-amd⁻", "ωB97M-V": 2.21, "PBE0-D3(BJ)": 2.13, "r²SCAN-D4": 2.02, "B2GP-PLYP-D3(BJ)": 2.2}, {"member": "e⁻ + Fe(OH)(Me-amd) → Fe(OH) + Me-amd⁻", "note": "The methods disagree on the spin of Fe(OH): the quartet is lower in ωB97M-V, by up to 0.06 eV. The relaxed Fe(OH) is taken as the sextet in every method.", "ωB97M-V": 2.49, "PBE0-D3(BJ)": 2.37, "r²SCAN-D4": 2.37, "B2GP-PLYP-D3(BJ)": 2.43}, {"member": "e⁻ + Ni(OH)(Me-amd) → Ni(OH) + Me-amd⁻", "note": "In the reference determinant of B2GP-PLYP-D3(BJ), Ni(OH) is a mixture of spins (⟨S²⟩ is 1.60, against 0.75 for a pure doublet), which makes B2GP-PLYP-D3(BJ) less sure. In B2GP-PLYP-D3(BJ), Ni(OH) slid away from the electronic state that it started in.", "ωB97M-V": 1.95, "PBE0-D3(BJ)": 2.08, "r²SCAN-D4": 2.2, "B2GP-PLYP-D3(BJ)": 2.42}, {"member": "e⁻ + Pd(OH)(Me-amd) → Pd(OH) + Me-amd⁻", "ωB97M-V": 0.88, "PBE0-D3(BJ)": 1.14, "r²SCAN-D4": 1.39, "B2GP-PLYP-D3(BJ)": 1.25}, {"member": "e⁻ + Pt(OH)(Me-amd) → Pt(OH) + Me-amd⁻", "ωB97M-V": 2.1, "PBE0-D3(BJ)": 2.27, "r²SCAN-D4": 2.26, "B2GP-PLYP-D3(BJ)": 2.37}, {"member": "e⁻ + Cu(OH)(Me-amd) → Cu(OH) + Me-amd⁻", "ωB97M-V": 0.97, "PBE0-D3(BJ)": 1.21, "r²SCAN-D4": 1.39, "B2GP-PLYP-D3(BJ)": 0.46}, {"member": "e⁻ + Zn(OH)(Me-amd) → Zn(OH) + Me-amd⁻", "ωB97M-V": 1.95, "PBE0-D3(BJ)": 1.93, "r²SCAN-D4": 1.86, "B2GP-PLYP-D3(BJ)": 1.98}, {"member": "e⁻ + Ge(OH)(Me-amd) → Ge(OH) + Me-amd⁻", "ωB97M-V": 1.95, "PBE0-D3(BJ)": 2.03, "r²SCAN-D4": 1.96, "B2GP-PLYP-D3(BJ)": 2.06, "CCSD(T)": 1.97}, {"member": "e⁻ + Sn(OH)(Me-amd) → Sn(OH) + Me-amd⁻", "ωB97M-V": 1.8, "PBE0-D3(BJ)": 1.83, "r²SCAN-D4": 1.78, "B2GP-PLYP-D3(BJ)": 1.89, "CCSD(T)": 1.84}], "agreement": {"margin": 0.05, "all methods": {"on_each_member's_sign": {"agree": 10, "disagree": 0}, "on_each_pair's_order": {"agree": 37, "disagree": 3, "too_close_to_tell": 5}}, "PBE0-D3(BJ) against ωB97M-V": {"on_each_member's_sign": {"agree": 10, "disagree": 0}, "on_each_pair's_order": {"agree": 40, "disagree": 1, "too_close_to_tell": 4}, "mean_difference": 0.057, "mean_absolute_difference_as_percent_of_the_mean_size": 6.6, "mean_absolute_difference_in_changes_between_members_as_percent_of_their_mean_size": 26.2}, "r²SCAN-D4 against ωB97M-V": {"on_each_member's_sign": {"agree": 10, "disagree": 0}, "on_each_pair's_order": {"agree": 39, "disagree": 2, "too_close_to_tell": 4}, "mean_difference": 0.076, "mean_absolute_difference_as_percent_of_the_mean_size": 10.2, "mean_absolute_difference_in_changes_between_members_as_percent_of_their_mean_size": 44.5}, "B2GP-PLYP-D3(BJ) against ωB97M-V": {"on_each_member's_sign": {"agree": 10, "disagree": 0}, "on_each_pair's_order": {"agree": 37, "disagree": 3, "too_close_to_tell": 5}, "mean_difference": 0.073, "mean_absolute_difference_as_percent_of_the_mean_size": 10.3, "mean_absolute_difference_in_changes_between_members_as_percent_of_their_mean_size": 46.9}, "CCSD(T) against ωB97M-V": {"on_each_member's_sign": {"agree": 3, "disagree": 0}, "on_each_pair's_order": {"agree": 3, "disagree": 0}, "mean_difference": 0.0167, "mean_absolute_difference_as_percent_of_the_mean_size": 1.1, "mean_absolute_difference_in_changes_between_members_as_percent_of_their_mean_size": 5.7}}}, {"quantity": "the threshold at 0 K of dissociative ionisation, in eV", "methods_and_checks": ["A threshold is the least energy that an electron has to bring for the parts at rest, with no barrier or resonance calculated, and a negative one means that the step gives out energy. Single points in PySCF, in a triple-zeta basis with diffuse functions (quadruple zeta for CCSD(T)), on ωB97X-D3(BJ) structures, with a shared spin–orbit shift and, unless the value is vertical, zero-point energy. A member may never have been made. Each ion has the lowest form that any start reached. Other isomers weren't searched for, and may lie lower. The check that follows covers only the members that are marked as within it. On 16 measured thresholds of dissociative ionisation (of halomethanes, three hydrides and three carbonyls), ωB97M-V is off by a mean of 0.25 eV (2.1%), which passes the limit of 3% that was set beforehand, as do its trends."], "members": [{"member": "e⁻ + Mg(OH)(Me-amd) → Mg(OH)⁺ + Me-amd + 2 e⁻", "ωB97M-V": 11.69, "PBE0-D3(BJ)": 11.67, "r²SCAN-D4": 11.55, "B2GP-PLYP-D3(BJ)": 11.89, "CCSD(T)": 11.81}, {"member": "e⁻ + Mn(OH)(Me-amd) → Mn(OH)⁺ + Me-amd + 2 e⁻", "ωB97M-V": 11.25, "PBE0-D3(BJ)": 11.18, "r²SCAN-D4": 11.15, "B2GP-PLYP-D3(BJ)": 11.43}, {"member": "e⁻ + Fe(OH)(Me-amd) → Fe(OH)⁺ + Me-amd + 2 e⁻", "ωB97M-V": 11.61, "PBE0-D3(BJ)": 11.54, "r²SCAN-D4": 11.58, "B2GP-PLYP-D3(BJ)": 11.8}, {"member": "e⁻ + Ni(OH)(Me-amd) → Ni(OH)⁺ + Me-amd + 2 e⁻", "ωB97M-V": 11.99, "PBE0-D3(BJ)": 11.95, "r²SCAN-D4": 12.08, "B2GP-PLYP-D3(BJ)": 12.26}, {"member": "e⁻ + Pd(OH)(Me-amd) → Pd(OH)⁺ + Me-amd + 2 e⁻", "ωB97M-V": 11.52, "PBE0-D3(BJ)": 11.56, "r²SCAN-D4": 11.7, "B2GP-PLYP-D3(BJ)": 12.2}, {"member": "e⁻ + Pt(OH)(Me-amd) → Pt(OH)⁺ + Me-amd + 2 e⁻", "ωB97M-V": 12.85, "PBE0-D3(BJ)": 12.99, "r²SCAN-D4": 13.14, "B2GP-PLYP-D3(BJ)": 13.41}, {"member": "e⁻ + Cu(OH)(Me-amd) → Cu(OH)⁺ + Me-amd + 2 e⁻", "ωB97M-V": 11.87, "PBE0-D3(BJ)": 11.91, "r²SCAN-D4": 12.08, "B2GP-PLYP-D3(BJ)": 11.68}, {"member": "e⁻ + Zn(OH)(Me-amd) → Zn(OH)⁺ + Me-amd + 2 e⁻", "ωB97M-V": 12.28, "PBE0-D3(BJ)": 12.22, "r²SCAN-D4": 12.29, "B2GP-PLYP-D3(BJ)": 12.41}, {"member": "e⁻ + Ge(OH)(Me-amd) → Ge(OH)⁺ + Me-amd + 2 e⁻", "ωB97M-V": 10.4, "PBE0-D3(BJ)": 10.52, "r²SCAN-D4": 10.5, "B2GP-PLYP-D3(BJ)": 10.65, "CCSD(T)": 10.59}, {"member": "e⁻ + Sn(OH)(Me-amd) → Sn(OH)⁺ + Me-amd + 2 e⁻", "ωB97M-V": 10.16, "PBE0-D3(BJ)": 10.15, "r²SCAN-D4": 10.15, "B2GP-PLYP-D3(BJ)": 10.32, "CCSD(T)": 10.3}], "agreement": {"margin": 0.05, "all methods": {"on_each_member's_sign": {"agree": 10, "disagree": 0}, "on_each_pair's_order": {"agree": 38, "disagree": 5, "too_close_to_tell": 2}}, "PBE0-D3(BJ) against ωB97M-V": {"on_each_member's_sign": {"agree": 10, "disagree": 0}, "on_each_pair's_order": {"agree": 43, "disagree": 0, "too_close_to_tell": 2}, "mean_difference": 0.007, "mean_absolute_difference_as_percent_of_the_mean_size": 0.5, "mean_absolute_difference_in_changes_between_members_as_percent_of_their_mean_size": 9.4}, "r²SCAN-D4 against ωB97M-V": {"on_each_member's_sign": {"agree": 10, "disagree": 0}, "on_each_pair's_order": {"agree": 41, "disagree": 2, "too_close_to_tell": 2}, "mean_difference": 0.06, "mean_absolute_difference_as_percent_of_the_mean_size": 1.0, "mean_absolute_difference_in_changes_between_members_as_percent_of_their_mean_size": 17.8}, "B2GP-PLYP-D3(BJ) against ωB97M-V": {"on_each_member's_sign": {"agree": 10, "disagree": 0}, "on_each_pair's_order": {"agree": 40, "disagree": 5}, "mean_difference": 0.243, "mean_absolute_difference_as_percent_of_the_mean_size": 2.4, "mean_absolute_difference_in_changes_between_members_as_percent_of_their_mean_size": 27.5}, "CCSD(T) against ωB97M-V": {"on_each_member's_sign": {"agree": 3, "disagree": 0}, "on_each_pair's_order": {"agree": 3, "disagree": 0}, "mean_difference": 0.15, "mean_absolute_difference_as_percent_of_the_mean_size": 1.4, "mean_absolute_difference_in_changes_between_members_as_percent_of_their_mean_size": 4.6}}}, {"quantity": "the threshold at 0 K of dissociative attachment, with the electron on what remains, in eV", "methods_and_checks": ["A threshold is the least energy that an electron has to bring for the parts at rest, with no barrier or resonance calculated, and a negative one means that the step gives out energy. Single points in PySCF, in a triple-zeta basis with diffuse functions (quadruple zeta for CCSD(T)), on ωB97X-D3(BJ) structures, with a shared spin–orbit shift and, unless the value is vertical, zero-point energy. A member may never have been made. Each ion has the lowest form that any start reached. Other isomers weren't searched for, and may lie lower. Thresholds of attachment aren't checked against measurements."], "members": [{"member": "e⁻ + Mg(OH)(Me-amd) → Mg(OH)⁻ + Me-amd", "ωB97M-V": 3.18, "PBE0-D3(BJ)": 3.02, "r²SCAN-D4": 3.07, "B2GP-PLYP-D3(BJ)": 3.38, "CCSD(T)": 3.26}, {"member": "e⁻ + Mn(OH)(Me-amd) → Mn(OH)⁻ + Me-amd", "ωB97M-V": 2.79, "PBE0-D3(BJ)": 2.88, "r²SCAN-D4": 2.85, "B2GP-PLYP-D3(BJ)": 3.04}, {"member": "e⁻ + Fe(OH)(Me-amd) → Fe(OH)⁻ + Me-amd", "ωB97M-V": 2.87, "PBE0-D3(BJ)": 2.85, "r²SCAN-D4": 2.75, "B2GP-PLYP-D3(BJ)": 3.11}, {"member": "e⁻ + Ni(OH)(Me-amd) → Ni(OH)⁻ + Me-amd", "note": "The methods disagree on the spin of Ni(OH)⁻: the singlet is lower in B2GP-PLYP-D3(BJ), by up to 0.42 eV. The relaxed Ni(OH)⁻ is taken as the triplet in every method.", "ωB97M-V": 2.65, "PBE0-D3(BJ)": 2.56, "r²SCAN-D4": 2.6, "B2GP-PLYP-D3(BJ)": 3.03}, {"member": "e⁻ + Pd(OH)(Me-amd) → Pd(OH)⁻ + Me-amd", "ωB97M-V": 1.38, "PBE0-D3(BJ)": 1.48, "r²SCAN-D4": 1.53, "B2GP-PLYP-D3(BJ)": 1.48}, {"member": "e⁻ + Pt(OH)(Me-amd) → Pt(OH)⁻ + Me-amd", "ωB97M-V": 2.08, "PBE0-D3(BJ)": 2.1, "r²SCAN-D4": 2.07, "B2GP-PLYP-D3(BJ)": 2.23}, {"member": "e⁻ + Cu(OH)(Me-amd) → Cu(OH)⁻ + Me-amd", "ωB97M-V": 1.76, "PBE0-D3(BJ)": 1.76, "r²SCAN-D4": 1.79, "B2GP-PLYP-D3(BJ)": 1.29}, {"member": "e⁻ + Zn(OH)(Me-amd) → Zn(OH)⁻ + Me-amd", "ωB97M-V": 2.07, "PBE0-D3(BJ)": 2.03, "r²SCAN-D4": 1.96, "B2GP-PLYP-D3(BJ)": 2.25}, {"member": "e⁻ + Ge(OH)(Me-amd) → Ge(OH)⁻ + Me-amd", "ωB97M-V": 3.1, "PBE0-D3(BJ)": 2.93, "r²SCAN-D4": 2.78, "B2GP-PLYP-D3(BJ)": 3.29, "CCSD(T)": 3.11}, {"member": "e⁻ + Sn(OH)(Me-amd) → Sn(OH)⁻ + Me-amd", "ωB97M-V": 2.69, "PBE0-D3(BJ)": 2.51, "r²SCAN-D4": 2.39, "B2GP-PLYP-D3(BJ)": 2.87, "CCSD(T)": 2.72}], "agreement": {"margin": 0.05, "all methods": {"on_each_member's_sign": {"agree": 10, "disagree": 0}, "on_each_pair's_order": {"agree": 38, "disagree": 3, "too_close_to_tell": 4}}, "PBE0-D3(BJ) against ωB97M-V": {"on_each_member's_sign": {"agree": 10, "disagree": 0}, "on_each_pair's_order": {"agree": 41, "disagree": 0, "too_close_to_tell": 4}, "mean_difference": -0.045, "mean_absolute_difference_as_percent_of_the_mean_size": 3.5, "mean_absolute_difference_in_changes_between_members_as_percent_of_their_mean_size": 17.4}, "r²SCAN-D4 against ωB97M-V": {"on_each_member's_sign": {"agree": 10, "disagree": 0}, "on_each_pair's_order": {"agree": 40, "disagree": 2, "too_close_to_tell": 3}, "mean_difference": -0.078, "mean_absolute_difference_as_percent_of_the_mean_size": 5.1, "mean_absolute_difference_in_changes_between_members_as_percent_of_their_mean_size": 24.8}, "B2GP-PLYP-D3(BJ) against ωB97M-V": {"on_each_member's_sign": {"agree": 10, "disagree": 0}, "on_each_pair's_order": {"agree": 41, "disagree": 1, "too_close_to_tell": 3}, "mean_difference": 0.14, "mean_absolute_difference_as_percent_of_the_mean_size": 9.5, "mean_absolute_difference_in_changes_between_members_as_percent_of_their_mean_size": 29.0}, "CCSD(T) against ωB97M-V": {"on_each_member's_sign": {"agree": 3, "disagree": 0}, "on_each_pair's_order": {"agree": 3, "disagree": 0}, "mean_difference": 0.04, "mean_absolute_difference_as_percent_of_the_mean_size": 1.3, "mean_absolute_difference_in_changes_between_members_as_percent_of_their_mean_size": 14.3}}}]}